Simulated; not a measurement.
{"material": "amorphous Al₂Ca₂O₅ on GaN", "family": "amorphous insulators on GaN and silicon carbide", "design": {"channel": "GaN", "host": "Al", "guest": "Ca", "share": 0.5, "nitrogen": 0}, "what": "one periodic stack of amorphous Al₂Ca₂O₅ and GaN(0001), with two interfaces", "formula": "Al28Ca28Ga120H18N120O79", "method": "Quenched from the melt with the learned potential PET-MAD, and partly relaxed in r²SCAN with the channel's inner planes held. The barriers use this stack's line-up, HSE06 edges for the channel, and dielectric-dependent PBE0 edges for the vibrating glass. The channel is two mirrored halves, whose backs are capped with hydrogen and face each other across a gap.", "check_against_measurements": {"summary": "Barriers for holes were compared with 18 photoemission values from three groups, mostly of simple oxides on GaN. A change of insulator within one group's values was 0.63 eV off, against 1.03 eV for predicting no change, but among the metal oxides alone it was hardly better than predicting no change. Barriers for electrons failed the same check (1.6 eV off, no better than no change), and oxynitrides, the interface's own dipole and the other properties are unchecked.", "properties": {"barrier for holes": {"bar": "missed, with an error in a change of 0.63 eV, where 0.5 was allowed and predicting no change gives 1.03", "least_change_taken_as_resolved": "0.65 eV"}}, "failed": {"barrier for electrons": "an error in a change of 1.63 eV, against a bar of 0.50 and 1.60 for predicting no change"}}, "known_limit": "Against 12 measured cases on GaN and SiC, ten of this method's conduction edges were within about 0.8 eV, as often high as low. MgO's was about 3 eV too low, and that of an oxide of Al and Ti 1.5 eV too high. So a change in the barrier for electrons between insulators was no better than predicting none.", "caveats": ["By our own rule, a cell is partly crystallised if its cations' strongest Bragg peak is over half a perfect crystal's. Glassy ones have 0.15 to 0.4 of it, and some lie between.", "The hybrid's gaps of these glasses can miss those of real films by about 2 eV either way. Silica's is 9.9 eV against a measured 8.9 (Afanas'ev and Stesmans, 2000), and MgO's barriers on GaN are 2.3 eV for holes and 0.1 for electrons, against a measured 1.2 and 2.8 (Supardan and colleagues, 2019)."], "against_photoemission": "This very pair wasn't compared. In the check's Al₂O₃ on GaN, the insulator's conduction edge over the channel's valence edge is 0.13 eV above the median of 3 series of measurements (whose values span 0.8 eV), and the barrier for holes is within 0.1 eV of the median of 2 series of measurements (whose values span 0.8 eV). In the check's Al₀.₆₄Ti₀.₃₆O₁.₆₈ on GaN, the insulator's conduction edge over the channel's valence edge is 1.55 eV above one group's measured value, and the barrier for holes is 0.66 eV above one group's measured value. This design may miss by another amount.", "quench_ps": 14.1, "partly_crystallised": false, "strongest_bragg_peak_of_the_cations": 0.204, "barriers_ev": {"electrons": 1.932, "holes": 1.263}, "r2scan_gap_at_one_k_point_ev": 1.933, "largest_force_left_ev_angstrom": 0.055, "structure_from_learned_potential": {"lattice_angstrom": [[9.567, 5.524, 0.0], [-9.567, 5.524, 0.0], [0.0, 0.0, 48.566]], "sites_fractional": [["Ga", 0.003, 0.5016, 0.5766], ["Ga", 0.1674, 0.8389, 0.5795], ["Ga", 0.9968, 0.9983, 0.5761], ["Ga", 0.1695, 0.335, 0.576], ["Ga", 0.3374, 0.6691, 0.5786], ["Ga", 0.3336, 0.171, 0.5795], ["Ga", 0.5049, 0.5017, 0.5781], ["Ga", 0.6697, 0.8375, 0.5762], ["Ga", 0.4975, 0.0013, 0.5783], ["Ga", 0.6682, 0.3325, 0.5782], ["Ga", 0.8362, 0.6651, 0.5748], ["Ga", 0.8335, 0.1681, 0.5759], ["N", 0.1701, 0.6714, 0.5663], ["N", 0.3307, 0.0037, 0.5651], ["N", 0.1656, 0.1658, 0.5647], ["N", 0.3368, 0.5015, 0.5646], ["N", 0.5014, 0.8357, 0.5644], ["N", 0.5017, 0.334, 0.5653], ["N", 0.6703, 0.6694, 0.564], ["N", 0.8334, 0.0022, 0.5633], ["N", 0.6661, 0.1669, 0.5642], ["N", 0.835, 0.497, 0.5635], ["N", 0.0021, 0.8343, 0.5635], ["N", 0.0033, 0.3363, 0.5637], ["Ga", 0.1676, 0.668, 0.5249], ["Ga", 0.3327, 0.0006, 0.5249], ["Ga", 0.1672, 0.1664, 0.5243], ["Ga", 0.3343, 0.5007, 0.5244], ["Ga", 0.4999, 0.834, 0.5244], ["Ga", 0.5001, 0.3331, 0.5248], ["Ga", 0.6668, 0.6668, 0.5239], ["Ga", 0.8332, 0.0001, 0.5235], ["Ga", 0.6659, 0.1666, 0.5243], ["Ga", 0.8331, 0.4987, 0.5237], ["Ga", 0.0011, 0.8336, 0.5238], ["Ga", 0.0004, 0.3338, 0.5237], ["N", 0.0, 0.5, 0.5111], ["N", 0.1667, 0.8333, 0.5111], ["N", 0.0, 0.0, 0.5111], ["N", 0.1667, 0.3333, 0.5111], ["N", 0.3333, 0.6667, 0.5111], ["N", 0.3333, 0.1667, 0.5111], ["N", 0.5, 0.5, 0.5111], ["N", 0.6667, 0.8333, 0.5111], ["N", 0.5, 0.0, 0.5111], ["N", 0.6667, 0.3333, 0.5111], ["N", 0.8333, 0.6667, 0.5111], ["N", 0.8333, 0.1667, 0.5111], ["Ga", 0.0, 0.5, 0.4708], ["Ga", 0.1667, 0.8333, 0.4708], ["Ga", 0.0, 0.0, 0.4708], ["Ga", 0.1667, 0.3333, 0.4708], ["Ga", 0.3333, 0.6667, 0.4708], ["Ga", 0.3333, 0.1667, 0.4708], ["Ga", 0.5, 0.5, 0.4708], ["Ga", 0.6667, 0.8333, 0.4708], ["Ga", 0.5, 0.0, 0.4708], ["Ga", 0.6667, 0.3333, 0.4708], ["Ga", 0.8333, 0.6667, 0.4708], ["Ga", 0.8333, 0.1667, 0.4708], ["N", 0.1667, 0.6667, 0.4576], ["N", 0.3333, 1.0, 0.4576], ["N", 0.1667, 0.1667, 0.4576], ["N", 0.3333, 0.5, 0.4576], ["N", 0.5, 0.8333, 0.4576], ["N", 0.5, 0.3333, 0.4576], ["N", 0.6667, 0.6667, 0.4576], ["N", 0.8333, 1.0, 0.4576], ["N", 0.6667, 0.1667, 0.4576], ["N", 0.8333, 0.5, 0.4576], ["N", 0.0, 0.8333, 0.4576], ["N", 1.0, 0.3333, 0.4576], ["Ga", 0.1667, 0.6667, 0.4173], ["Ga", 0.3333, 1.0, 0.4173], ["Ga", 0.1667, 0.1667, 0.4173], ["Ga", 0.3333, 0.5, 0.4173], ["Ga", 0.5, 0.8333, 0.4173], ["Ga", 0.5, 0.3333, 0.4173], ["Ga", 0.6667, 0.6667, 0.4173], ["Ga", 0.8333, 1.0, 0.4173], ["Ga", 0.6667, 0.1667, 0.4173], ["Ga", 0.8333, 0.5, 0.4173], ["Ga", 0.0, 0.8333, 0.4173], ["Ga", 1.0, 0.3333, 0.4173], ["N", 0.0, 0.5, 0.4041], ["N", 0.1667, 0.8333, 0.4041], ["N", 0.0, 0.0, 0.4041], ["N", 0.1667, 0.3333, 0.4041], ["N", 0.3333, 0.6667, 0.4041], ["N", 0.3333, 0.1667, 0.4041], ["N", 0.5, 0.5, 0.4041], ["N", 0.6667, 0.8333, 0.4041], ["N", 0.5, 0.0, 0.4041], ["N", 0.6667, 0.3333, 0.4041], ["N", 0.8333, 0.6667, 0.4041], ["N", 0.8333, 0.1667, 0.4041], ["Ga", 0.0, 0.5, 0.3638], ["Ga", 0.1667, 0.8333, 0.3638], ["Ga", 0.0, 0.0, 0.3638], ["Ga", 0.1667, 0.3333, 0.3638], ["Ga", 0.3333, 0.6667, 0.3638], ["Ga", 0.3333, 0.1667, 0.3638], ["Ga", 0.5, 0.5, 0.3638], ["Ga", 0.6667, 0.8333, 0.3638], ["Ga", 0.5, 0.0, 0.3638], ["Ga", 0.6667, 0.3333, 0.3638], ["Ga", 0.8333, 0.6667, 0.3638], ["Ga", 0.8333, 0.1667, 0.3638], ["N", 0.1667, 0.6667, 0.3506], ["N", 0.3333, 1.0, 0.3506], ["N", 0.1667, 0.1667, 0.3506], ["N", 0.3333, 0.5, 0.3506], ["N", 0.5, 0.8333, 0.3506], ["N", 0.5, 0.3333, 0.3506], ["N", 0.6667, 0.6667, 0.3506], ["N", 0.8333, 1.0, 0.3506], ["N", 0.6667, 0.1667, 0.3506], ["N", 0.8333, 0.5, 0.3506], ["N", 0.0, 0.8333, 0.3506], ["N", 1.0, 0.3333, 0.3506], ["H", 0.3333, 1.0, 0.3296], ["H", 0.1667, 0.1667, 0.3296], ["H", 0.3333, 0.5, 0.3296], ["H", 0.5, 0.8333, 0.3296], ["H", 0.6667, 0.6667, 0.3296], ["H", 0.6667, 0.1667, 0.3296], ["H", 0.8333, 0.5, 0.3296], ["H", 0.0, 0.8333, 0.3296], ["H", 1.0, 0.3333, 0.3296], ["Ga", 0.0018, 0.5051, 0.9977], ["Ga", 0.1613, 0.8257, 0.998], ["Ga", 0.9969, 0.9962, 0.998], ["Ga", 0.1644, 0.3361, 0.0009], ["Ga", 0.3337, 0.6665, 0.0003], ["Ga", 0.3306, 0.1662, 0.0073], ["Ga", 0.4932, 0.5003, 0.0008], ["Ga", 0.6665, 0.8344, 0.9987], ["Ga", 0.4969, 0.0048, 0.9989], ["Ga", 0.6685, 0.3337, 0.9968], ["Ga", 0.8282, 0.6644, 0.0016], ["Ga", 0.8342, 0.1678, 0.0012], ["N", 0.1675, 0.6666, 0.0135], ["N", 0.3268, 0.9967, 0.0132], ["N", 0.1626, 0.1658, 0.0132], ["N", 0.3293, 0.499, 0.0144], ["N", 0.5001, 0.8378, 0.0118], ["N", 0.5006, 0.3341, 0.0121], ["N", 0.6601, 0.6664, 0.0141], ["N", 0.8327, 0.9976, 0.013], ["N", 0.6652, 0.1676, 0.0127], ["N", 0.8315, 0.4972, 0.0125], ["N", 0.9991, 0.8331, 0.0124], ["N", 0.0002, 0.3385, 0.0135], ["Ga", 0.1662, 0.666, 0.0531], ["Ga", 0.3323, 0.9969, 0.0539], ["Ga", 0.1638, 0.1663, 0.0541], ["Ga", 0.3328, 0.5002, 0.054], ["Ga", 0.5006, 0.8339, 0.0527], ["Ga", 0.503, 0.3357, 0.0537], ["Ga", 0.6662, 0.6675, 0.0536], ["Ga", 0.833, 0.999, 0.0531], ["Ga", 0.6665, 0.167, 0.0529], ["Ga", 0.8337, 0.499, 0.0528], ["Ga", 0.0006, 0.8338, 0.0529], ["Ga", 0.0001, 0.3351, 0.0534], ["N", 0.0, 0.5, 0.0667], ["N", 0.1667, 0.8333, 0.0667], ["N", 0.0, 0.0, 0.0667], ["N", 0.1667, 0.3333, 0.0667], ["N", 0.3333, 0.6667, 0.0667], ["N", 0.3333, 0.1667, 0.0667], ["N", 0.5, 0.5, 0.0667], ["N", 0.6667, 0.8333, 0.0667], ["N", 0.5, 0.0, 0.0667], ["N", 0.6667, 0.3333, 0.0667], ["N", 0.8333, 0.6667, 0.0667], ["N", 0.8333, 0.1667, 0.0667], ["Ga", 0.0, 0.5, 0.107], ["Ga", 0.1667, 0.8333, 0.107], ["Ga", 0.0, 0.0, 0.107], ["Ga", 0.1667, 0.3333, 0.107], ["Ga", 0.3333, 0.6667, 0.107], ["Ga", 0.3333, 0.1667, 0.107], ["Ga", 0.5, 0.5, 0.107], ["Ga", 0.6667, 0.8333, 0.107], ["Ga", 0.5, 0.0, 0.107], ["Ga", 0.6667, 0.3333, 0.107], ["Ga", 0.8333, 0.6667, 0.107], ["Ga", 0.8333, 0.1667, 0.107], ["N", 0.1667, 0.6667, 0.1201], ["N", 0.3333, 1.0, 0.1201], ["N", 0.1667, 0.1667, 0.1201], ["N", 0.3333, 0.5, 0.1201], ["N", 0.5, 0.8333, 0.1201], ["N", 0.5, 0.3333, 0.1201], ["N", 0.6667, 0.6667, 0.1201], ["N", 0.8333, 1.0, 0.1201], ["N", 0.6667, 0.1667, 0.1201], ["N", 0.8333, 0.5, 0.1201], ["N", 0.0, 0.8333, 0.1201], ["N", 1.0, 0.3333, 0.1201], ["Ga", 0.1667, 0.6667, 0.1604], ["Ga", 0.3333, 1.0, 0.1604], ["Ga", 0.1667, 0.1667, 0.1604], ["Ga", 0.3333, 0.5, 0.1604], ["Ga", 0.5, 0.8333, 0.1604], ["Ga", 0.5, 0.3333, 0.1604], ["Ga", 0.6667, 0.6667, 0.1604], ["Ga", 0.8333, 1.0, 0.1604], ["Ga", 0.6667, 0.1667, 0.1604], ["Ga", 0.8333, 0.5, 0.1604], ["Ga", 0.0, 0.8333, 0.1604], ["Ga", 1.0, 0.3333, 0.1604], ["N", 0.0, 0.5, 0.1736], ["N", 0.1667, 0.8333, 0.1736], ["N", 0.0, 0.0, 0.1736], ["N", 0.1667, 0.3333, 0.1736], ["N", 0.3333, 0.6667, 0.1736], ["N", 0.3333, 0.1667, 0.1736], ["N", 0.5, 0.5, 0.1736], ["N", 0.6667, 0.8333, 0.1736], ["N", 0.5, 0.0, 0.1736], ["N", 0.6667, 0.3333, 0.1736], ["N", 0.8333, 0.6667, 0.1736], ["N", 0.8333, 0.1667, 0.1736], ["Ga", 0.0, 0.5, 0.2139], ["Ga", 0.1667, 0.8333, 0.2139], ["Ga", 0.0, 0.0, 0.2139], ["Ga", 0.1667, 0.3333, 0.2139], ["Ga", 0.3333, 0.6667, 0.2139], ["Ga", 0.3333, 0.1667, 0.2139], ["Ga", 0.5, 0.5, 0.2139], ["Ga", 0.6667, 0.8333, 0.2139], ["Ga", 0.5, 0.0, 0.2139], ["Ga", 0.6667, 0.3333, 0.2139], ["Ga", 0.8333, 0.6667, 0.2139], ["Ga", 0.8333, 0.1667, 0.2139], ["N", 0.1667, 0.6667, 0.2271], ["N", 0.3333, 1.0, 0.2271], ["N", 0.1667, 0.1667, 0.2271], ["N", 0.3333, 0.5, 0.2271], ["N", 0.5, 0.8333, 0.2271], ["N", 0.5, 0.3333, 0.2271], ["N", 0.6667, 0.6667, 0.2271], ["N", 0.8333, 1.0, 0.2271], ["N", 0.6667, 0.1667, 0.2271], ["N", 0.8333, 0.5, 0.2271], ["N", 0.0, 0.8333, 0.2271], ["N", 1.0, 0.3333, 0.2271], ["H", 0.3333, 1.0, 0.2481], ["H", 0.1667, 0.1667, 0.2481], ["H", 0.3333, 0.5, 0.2481], ["H", 0.5, 0.8333, 0.2481], ["H", 0.6667, 0.6667, 0.2481], ["H", 0.6667, 0.1667, 0.2481], ["H", 0.8333, 0.5, 0.2481], ["H", 0.0, 0.8333, 0.2481], ["H", 1.0, 0.3333, 0.2481], ["Ca", 0.3256, 0.6398, 0.7417], ["Ca", 0.7543, 0.6639, 0.8269], ["Al", 0.3583, 0.9895, 0.8152], ["O", 0.0067, 0.2698, 0.8516], ["O", 0.3781, 0.3002, 0.7402], ["O", 0.8033, 0.0174, 0.6624], ["O", 0.4874, 0.943, 0.6715], ["O", 0.798, 0.0652, 0.7763], ["O", 0.2561, 0.8153, 0.7372], ["O", 0.475, 0.0228, 0.962], ["O", 0.7947, 0.7929, 0.8666], ["O", 0.5274, 0.5284, 0.6155], ["O", 0.7738, 0.3281, 0.7728], ["Al", 0.1927, 0.662, 0.9437], ["Al", 0.497, 0.0789, 0.6924], ["Al", 0.1377, 0.4392, 0.8325], ["Ca", 0.492, 0.0514, 0.8803], ["O", 0.0236, 0.0916, 0.808], ["O", 0.9857, 0.1108, 0.7096], ["O", 0.7764, 0.9995, 0.8403], ["Ca", 0.5235, 0.882, 0.9345], ["O", 0.3657, 0.6699, 0.6158], ["Ca", 0.0224, 0.5028, 0.6853], ["Ca", 0.8693, 0.3364, 0.9348], ["Ca", 0.8466, 0.8981, 0.9221], ["O", 0.6651, 0.319, 0.959], ["O", 0.6851, 0.6477, 0.9174], ["O", 0.4838, 0.0122, 0.6147], ["Al", 0.9009, 0.9907, 0.783], ["O", 0.7679, 0.8316, 0.7243], ["O", 0.9921, 0.4752, 0.6166], ["O", 0.1585, 0.7983, 0.961], ["O", 0.2986, 0.8025, 0.9173], ["O", 0.2982, 0.5735, 0.6976], ["Al", 0.1582, 0.7662, 0.8362], ["Al", 0.2324, 0.26, 0.6372], ["Ca", 0.592, 0.8677, 0.8014], ["Ca", 0.2649, 0.2025, 0.7013], ["O", 0.1884, 0.5231, 0.9209], ["O", 0.6953, 0.3541, 0.616], ["O", 0.5405, 0.7102, 0.8371], ["Al", 0.8502, 0.4991, 0.6284], ["O", 0.4342, 0.1622, 0.9146], ["O", 0.6632, 0.8164, 0.9598], ["O", 0.9267, 0.4195, 0.7242], ["O", 0.8514, 0.1763, 0.6134], ["Al", 0.9745, 0.1425, 0.6743], ["O", 0.0169, 0.5294, 0.9598], ["O", 0.1136, 0.1297, 0.6597], ["O", 0.6137, 0.0867, 0.718], ["O", 0.0302, 0.8513, 0.7153], ["Al", 0.6546, 0.7593, 0.7535], ["Ca", 0.8056, 0.6561, 0.6939], ["O", 0.676, 0.2165, 0.8532], ["O", 0.0469, 0.0462, 0.8658], ["O", 0.3565, 0.143, 0.8076], ["O", 0.151, 0.3261, 0.6148], ["Ca", 0.3246, 0.7352, 0.658], ["O", 0.3294, 0.6489, 0.9622], ["O", 0.5184, 0.6904, 0.6625], ["O", 0.9658, 0.1645, 0.9153], ["O", 0.7095, 0.4976, 0.7329], ["Ca", 0.8977, 0.6351, 0.9281], ["O", 0.84, 0.4562, 0.901], ["O", 0.3194, 0.0288, 0.6997], ["O", 0.5361, 0.827, 0.7547], ["O", 0.8752, 0.6535, 0.612], ["O", 0.0213, 0.9969, 0.7585], ["Ca", 0.5468, 0.4305, 0.8989], ["Ca", 0.5684, 0.3026, 0.825], ["Ca", 0.7732, 0.1834, 0.8118], ["Ca", 0.565, 0.3989, 0.6504], ["O", 0.8708, 0.8066, 0.6557], ["O", 0.3527, 0.409, 0.9146], ["Al", 0.8927, 0.4703, 0.7952], ["Ca", 0.2926, 0.6607, 0.8833], ["Ca", 0.1642, 0.2874, 0.8885], ["O", 0.3192, 0.912, 0.8496], ["O", 0.9915, 0.4062, 0.8101], ["O", 0.1697, 0.3277, 0.9622], ["O", 0.6572, 0.1239, 0.9181], ["Al", 0.8195, 0.9129, 0.6371], ["O", 0.2123, 0.8327, 0.8021], ["O", 0.4762, 0.5158, 0.9631], ["O", 0.7884, 0.4867, 0.8201], ["O", 0.3266, 0.1997, 0.6175], ["O", 0.5276, 0.4582, 0.8455], ["O", 0.1505, 0.855, 0.6179], ["O", 0.5326, 0.2034, 0.6672], ["Al", 0.4134, 0.5198, 0.8373], ["O", 0.0128, 0.0217, 0.96], ["O", 0.5446, 0.5071, 0.6968], ["Al", 0.9788, 0.8649, 0.871], ["Ca", 0.0876, 0.8187, 0.7651], ["O", 0.9583, 0.9529, 0.6131], ["Al", 0.8316, 0.4628, 0.7464], ["Al", 0.416, 0.5339, 0.6817], ["O", 0.3413, 0.377, 0.6624], ["Al", 0.3025, 0.4779, 0.9421], ["O", 0.2808, 0.445, 0.81], ["Al", 0.5188, 0.6734, 0.6268], ["Al", 0.0123, 0.176, 0.9501], ["O", 0.0037, 0.7627, 0.8462], ["Al", 0.6417, 0.6468, 0.9514], ["O", 0.9454, 0.5972, 0.7696], ["Al", 0.9831, 0.8165, 0.6286], ["O", 0.7917, 0.6541, 0.9654], ["Ca", 0.2473, 0.2359, 0.7857], ["O", 0.1509, 0.7399, 0.679], ["O", 0.8697, 0.1787, 0.9649], ["O", 0.7603, 0.8071, 0.7849], ["Al", 0.5335, 0.4574, 0.7325], ["O", 0.5212, 0.5871, 0.7509], ["Ca", 0.8305, 0.1981, 0.7391], ["Ca", 0.8918, 0.4613, 0.8585], ["O", 0.2749, 0.4768, 0.8602], ["Ca", 0.7934, 0.1398, 0.8827], ["Ca", 0.6645, 0.1289, 0.6411], ["Ca", 0.2255, 0.9591, 0.9283], ["Al", 0.189, 0.8519, 0.7067], ["Al", 0.9524, 0.9506, 0.7252], ["O", 0.5196, 0.0206, 0.8015], ["O", 0.0115, 0.848, 0.9058], ["Ca", 0.3338, 0.0257, 0.6423], ["Al", 0.5558, 0.1689, 0.9391], ["O", 0.1376, 0.6025, 0.8462], ["O", 0.9918, 0.3039, 0.6629], ["Al", 0.6675, 0.8385, 0.8604], ["O", 0.6694, 0.8308, 0.6154], ["Ca", 0.629, 0.8908, 0.6949], ["Ca", 0.4709, 0.993, 0.7546], ["Al", 0.9978, 0.322, 0.627], ["O", 0.8317, 0.5103, 0.6633], ["O", 0.6021, 0.8906, 0.8876], ["Al", 0.9702, 0.0984, 0.841]]}, "structure_after_r2scan": {"lattice_angstrom": [[9.567, 5.524, 0.0], [-9.567, 5.524, 0.0], [0.0, 0.0, 48.566]], "sites_fractional": [["Ga", 0.0019, 0.499, 0.577], ["Ga", 0.1662, 0.8363, 0.5798], ["Ga", 0.9952, 0.9952, 0.5765], ["Ga", 0.1685, 0.3326, 0.5764], ["Ga", 0.3366, 0.6666, 0.579], ["Ga", 0.3322, 0.1685, 0.5799], ["Ga", 0.504, 0.4991, 0.5783], ["Ga", 0.6687, 0.8347, 0.5766], ["Ga", 0.4968, 0.999, 0.5784], ["Ga", 0.6669, 0.3298, 0.5783], ["Ga", 0.8353, 0.6625, 0.5751], ["Ga", 0.8323, 0.1654, 0.5761], ["N", 0.169, 0.6688, 0.5665], ["N", 0.3297, 0.0015, 0.5653], ["N", 0.1642, 0.1634, 0.565], ["N", 0.3357, 0.4989, 0.5648], ["N", 0.5007, 0.8332, 0.5646], ["N", 0.5005, 0.3315, 0.5654], ["N", 0.6696, 0.6671, 0.5642], ["N", 0.8324, 0.9995, 0.5636], ["N", 0.6655, 0.1649, 0.5643], ["N", 0.8344, 0.4949, 0.5636], ["N", 0.0011, 0.8318, 0.5637], ["N", 0.0026, 0.3341, 0.564], ["Ga", 0.1675, 0.6678, 0.5251], ["Ga", 0.3325, 0.0005, 0.5251], ["Ga", 0.1669, 0.1661, 0.5245], ["Ga", 0.3341, 0.5004, 0.5246], ["Ga", 0.4999, 0.8338, 0.5245], ["Ga", 0.4999, 0.3328, 0.5249], ["Ga", 0.6668, 0.6667, 0.5241], ["Ga", 0.8331, 0.9998, 0.5237], ["Ga", 0.6659, 0.1664, 0.5244], ["Ga", 0.8331, 0.4985, 0.5238], ["Ga", 0.001, 0.8334, 0.524], ["Ga", 0.0004, 0.3336, 0.5239], ["N", 0.0, 0.5, 0.5111], ["N", 0.1667, 0.8333, 0.5111], ["N", 0.0, 0.0, 0.5111], ["N", 0.1667, 0.3333, 0.5111], ["N", 0.3333, 0.6667, 0.5111], ["N", 0.3333, 0.1667, 0.5111], ["N", 0.5, 0.5, 0.5111], ["N", 0.6667, 0.8333, 0.5111], ["N", 0.5, 0.0, 0.5111], ["N", 0.6667, 0.3333, 0.5111], ["N", 0.8333, 0.6667, 0.5111], ["N", 0.8333, 0.1667, 0.5111], ["Ga", 0.0, 0.5, 0.4708], ["Ga", 0.1667, 0.8333, 0.4708], ["Ga", 0.0, 0.0, 0.4708], ["Ga", 0.1667, 0.3333, 0.4708], ["Ga", 0.3333, 0.6667, 0.4708], ["Ga", 0.3333, 0.1667, 0.4708], ["Ga", 0.5, 0.5, 0.4708], ["Ga", 0.6667, 0.8333, 0.4708], ["Ga", 0.5, 0.0, 0.4708], ["Ga", 0.6667, 0.3333, 0.4708], ["Ga", 0.8333, 0.6667, 0.4708], ["Ga", 0.8333, 0.1667, 0.4708], ["N", 0.1667, 0.6667, 0.4576], ["N", 0.3333, 1.0, 0.4576], ["N", 0.1667, 0.1667, 0.4576], ["N", 0.3333, 0.5, 0.4576], ["N", 0.5, 0.8333, 0.4576], ["N", 0.5, 0.3333, 0.4576], ["N", 0.6667, 0.6667, 0.4576], ["N", 0.8333, 1.0, 0.4576], ["N", 0.6667, 0.1667, 0.4576], ["N", 0.8333, 0.5, 0.4576], ["N", 0.0, 0.8333, 0.4576], ["N", 1.0, 0.3333, 0.4576], ["Ga", 0.1667, 0.6667, 0.4173], ["Ga", 0.3333, 1.0, 0.4173], ["Ga", 0.1667, 0.1667, 0.4173], ["Ga", 0.3333, 0.5, 0.4173], ["Ga", 0.5, 0.8333, 0.4173], ["Ga", 0.5, 0.3333, 0.4173], ["Ga", 0.6667, 0.6667, 0.4173], ["Ga", 0.8333, 1.0, 0.4173], ["Ga", 0.6667, 0.1667, 0.4173], ["Ga", 0.8333, 0.5, 0.4173], ["Ga", 0.0, 0.8333, 0.4173], ["Ga", 1.0, 0.3333, 0.4173], ["N", 0.0, 0.5, 0.4041], ["N", 0.1667, 0.8333, 0.4041], ["N", 0.0, 0.0, 0.4041], ["N", 0.1667, 0.3333, 0.4041], ["N", 0.3333, 0.6667, 0.4041], ["N", 0.3333, 0.1667, 0.4041], ["N", 0.5, 0.5, 0.4041], ["N", 0.6667, 0.8333, 0.4041], ["N", 0.5, 0.0, 0.4041], ["N", 0.6667, 0.3333, 0.4041], ["N", 0.8333, 0.6667, 0.4041], ["N", 0.8333, 0.1667, 0.4041], ["Ga", 0.0, 0.5, 0.3638], ["Ga", 0.1667, 0.8333, 0.3638], ["Ga", 0.0, 0.0, 0.3638], ["Ga", 0.1667, 0.3333, 0.3638], ["Ga", 0.3333, 0.6667, 0.3638], ["Ga", 0.3333, 0.1667, 0.3638], ["Ga", 0.5, 0.5, 0.3638], ["Ga", 0.6667, 0.8333, 0.3638], ["Ga", 0.5, 0.0, 0.3638], ["Ga", 0.6667, 0.3333, 0.3638], ["Ga", 0.8333, 0.6667, 0.3638], ["Ga", 0.8333, 0.1667, 0.3638], ["N", 0.1667, 0.6667, 0.3506], ["N", 0.3333, 1.0, 0.3506], ["N", 0.1667, 0.1667, 0.3506], ["N", 0.3333, 0.5, 0.3506], ["N", 0.5, 0.8333, 0.3506], ["N", 0.5, 0.3333, 0.3506], ["N", 0.6667, 0.6667, 0.3506], ["N", 0.8333, 1.0, 0.3506], ["N", 0.6667, 0.1667, 0.3506], ["N", 0.8333, 0.5, 0.3506], ["N", 0.0, 0.8333, 0.3506], ["N", 1.0, 0.3333, 0.3506], ["H", 0.3333, 1.0, 0.3296], ["H", 0.1667, 0.1667, 0.3296], ["H", 0.3333, 0.5, 0.3296], ["H", 0.5, 0.8333, 0.3296], ["H", 0.6667, 0.6667, 0.3296], ["H", 0.6667, 0.1667, 0.3296], ["H", 0.8333, 0.5, 0.3296], ["H", 0.0, 0.8333, 0.3296], ["H", 1.0, 0.3333, 0.3296], ["Ga", 0.0038, 0.5063, 0.9976], ["Ga", 0.1629, 0.8264, 0.9982], ["Ga", 0.9988, 0.9978, 0.9982], ["Ga", 0.1666, 0.3377, 0.001], ["Ga", 0.3351, 0.6673, 0.0004], ["Ga", 0.332, 0.1671, 0.007], ["Ga", 0.4952, 0.5014, 0.0009], ["Ga", 0.6679, 0.8356, 0.9988], ["Ga", 0.4986, 0.0062, 0.999], ["Ga", 0.6706, 0.3348, 0.9972], ["Ga", 0.8302, 0.666, 0.0016], ["Ga", 0.8362, 0.1689, 0.0012], ["N", 0.169, 0.6673, 0.0136], ["N", 0.3283, 0.9976, 0.0132], ["N", 0.1643, 0.1673, 0.0133], ["N", 0.3314, 0.5002, 0.0144], ["N", 0.5016, 0.8389, 0.0119], ["N", 0.5021, 0.335, 0.0122], ["N", 0.6619, 0.6676, 0.0142], ["N", 0.8342, 0.9986, 0.013], ["N", 0.6673, 0.1686, 0.0128], ["N", 0.8338, 0.499, 0.0126], ["N", 0.0011, 0.8345, 0.0125], ["N", 0.0022, 0.3398, 0.0136], ["Ga", 0.1663, 0.666, 0.0531], ["Ga", 0.3324, 0.9971, 0.0538], ["Ga", 0.1641, 0.1665, 0.054], ["Ga", 0.3329, 0.5003, 0.0539], ["Ga", 0.5008, 0.8342, 0.0526], ["Ga", 0.503, 0.3357, 0.0536], ["Ga", 0.6663, 0.6677, 0.0536], ["Ga", 0.8331, 0.9991, 0.053], ["Ga", 0.6669, 0.1672, 0.0529], ["Ga", 0.834, 0.4993, 0.0527], ["Ga", 0.0007, 0.834, 0.0528], ["Ga", 0.0003, 0.3354, 0.0533], ["N", 0.0, 0.5, 0.0667], ["N", 0.1667, 0.8333, 0.0667], ["N", 0.0, 0.0, 0.0667], ["N", 0.1667, 0.3333, 0.0667], ["N", 0.3333, 0.6667, 0.0667], ["N", 0.3333, 0.1667, 0.0667], ["N", 0.5, 0.5, 0.0667], ["N", 0.6667, 0.8333, 0.0667], ["N", 0.5, 0.0, 0.0667], ["N", 0.6667, 0.3333, 0.0667], ["N", 0.8333, 0.6667, 0.0667], ["N", 0.8333, 0.1667, 0.0667], ["Ga", 0.0, 0.5, 0.107], ["Ga", 0.1667, 0.8333, 0.107], ["Ga", 0.0, 0.0, 0.107], ["Ga", 0.1667, 0.3333, 0.107], ["Ga", 0.3333, 0.6667, 0.107], ["Ga", 0.3333, 0.1667, 0.107], ["Ga", 0.5, 0.5, 0.107], ["Ga", 0.6667, 0.8333, 0.107], ["Ga", 0.5, 0.0, 0.107], ["Ga", 0.6667, 0.3333, 0.107], ["Ga", 0.8333, 0.6667, 0.107], ["Ga", 0.8333, 0.1667, 0.107], ["N", 0.1667, 0.6667, 0.1201], ["N", 0.3333, 1.0, 0.1201], ["N", 0.1667, 0.1667, 0.1201], ["N", 0.3333, 0.5, 0.1201], ["N", 0.5, 0.8333, 0.1201], ["N", 0.5, 0.3333, 0.1201], ["N", 0.6667, 0.6667, 0.1201], ["N", 0.8333, 1.0, 0.1201], ["N", 0.6667, 0.1667, 0.1201], ["N", 0.8333, 0.5, 0.1201], ["N", 0.0, 0.8333, 0.1201], ["N", 1.0, 0.3333, 0.1201], ["Ga", 0.1667, 0.6667, 0.1604], ["Ga", 0.3333, 1.0, 0.1604], ["Ga", 0.1667, 0.1667, 0.1604], ["Ga", 0.3333, 0.5, 0.1604], ["Ga", 0.5, 0.8333, 0.1604], ["Ga", 0.5, 0.3333, 0.1604], ["Ga", 0.6667, 0.6667, 0.1604], ["Ga", 0.8333, 1.0, 0.1604], ["Ga", 0.6667, 0.1667, 0.1604], ["Ga", 0.8333, 0.5, 0.1604], ["Ga", 0.0, 0.8333, 0.1604], ["Ga", 1.0, 0.3333, 0.1604], ["N", 0.0, 0.5, 0.1736], ["N", 0.1667, 0.8333, 0.1736], ["N", 0.0, 0.0, 0.1736], ["N", 0.1667, 0.3333, 0.1736], ["N", 0.3333, 0.6667, 0.1736], ["N", 0.3333, 0.1667, 0.1736], ["N", 0.5, 0.5, 0.1736], ["N", 0.6667, 0.8333, 0.1736], ["N", 0.5, 0.0, 0.1736], ["N", 0.6667, 0.3333, 0.1736], ["N", 0.8333, 0.6667, 0.1736], ["N", 0.8333, 0.1667, 0.1736], ["Ga", 0.0, 0.5, 0.2139], ["Ga", 0.1667, 0.8333, 0.2139], ["Ga", 0.0, 0.0, 0.2139], ["Ga", 0.1667, 0.3333, 0.2139], ["Ga", 0.3333, 0.6667, 0.2139], ["Ga", 0.3333, 0.1667, 0.2139], ["Ga", 0.5, 0.5, 0.2139], ["Ga", 0.6667, 0.8333, 0.2139], ["Ga", 0.5, 0.0, 0.2139], ["Ga", 0.6667, 0.3333, 0.2139], ["Ga", 0.8333, 0.6667, 0.2139], ["Ga", 0.8333, 0.1667, 0.2139], ["N", 0.1667, 0.6667, 0.2271], ["N", 0.3333, 1.0, 0.2271], ["N", 0.1667, 0.1667, 0.2271], ["N", 0.3333, 0.5, 0.2271], ["N", 0.5, 0.8333, 0.2271], ["N", 0.5, 0.3333, 0.2271], ["N", 0.6667, 0.6667, 0.2271], ["N", 0.8333, 1.0, 0.2271], ["N", 0.6667, 0.1667, 0.2271], ["N", 0.8333, 0.5, 0.2271], ["N", 0.0, 0.8333, 0.2271], ["N", 1.0, 0.3333, 0.2271], ["H", 0.3333, 1.0, 0.2481], ["H", 0.1667, 0.1667, 0.2481], ["H", 0.3333, 0.5, 0.2481], ["H", 0.5, 0.8333, 0.2481], ["H", 0.6667, 0.6667, 0.2481], ["H", 0.6667, 0.1667, 0.2481], ["H", 0.8333, 0.5, 0.2481], ["H", 0.0, 0.8333, 0.2481], ["H", 1.0, 0.3333, 0.2481], ["Ca", 0.325, 0.6337, 0.7431], ["Ca", 0.7564, 0.6671, 0.828], ["Al", 0.362, 0.9959, 0.8158], ["O", 0.0154, 0.2734, 0.8518], ["O", 0.3736, 0.2954, 0.7406], ["O", 0.7986, 0.0097, 0.663], ["O", 0.4796, 0.9329, 0.6718], ["O", 0.7996, 0.063, 0.7777], ["O", 0.2523, 0.809, 0.7374], ["O", 0.4783, 0.0268, 0.9621], ["O", 0.802, 0.8013, 0.8676], ["O", 0.5253, 0.5234, 0.6157], ["O", 0.7744, 0.326, 0.7746], ["Al", 0.1968, 0.6641, 0.9436], ["Al", 0.4896, 0.0687, 0.6927], ["Al", 0.1456, 0.4442, 0.833], ["Ca", 0.498, 0.0602, 0.8805], ["O", 0.0265, 0.0883, 0.8087], ["O", 0.9797, 0.1033, 0.7102], ["O", 0.7833, 0.0059, 0.8415], ["Ca", 0.5288, 0.8883, 0.9342], ["O", 0.3638, 0.6651, 0.6162], ["Ca", 0.0104, 0.4919, 0.6859], ["Ca", 0.8719, 0.3385, 0.9347], ["Ca", 0.8517, 0.9013, 0.9226], ["O", 0.6698, 0.3226, 0.9595], ["O", 0.6877, 0.6495, 0.9175], ["O", 0.4837, 0.0099, 0.6148], ["Al", 0.902, 0.9875, 0.7839], ["O", 0.7632, 0.8257, 0.725], ["O", 0.9884, 0.4695, 0.6169], ["O", 0.1625, 0.7997, 0.9612], ["O", 0.3027, 0.8049, 0.9176], ["O", 0.3009, 0.5693, 0.6988], ["Al", 0.1656, 0.7718, 0.8375], ["Al", 0.2293, 0.2546, 0.6377], ["Ca", 0.5963, 0.8726, 0.8024], ["Ca", 0.2588, 0.1945, 0.7023], ["O", 0.1938, 0.5265, 0.9209], ["O", 0.6925, 0.3492, 0.6161], ["O", 0.5459, 0.7159, 0.8382], ["Al", 0.8464, 0.4938, 0.6287], ["O", 0.4379, 0.1679, 0.9154], ["O", 0.6649, 0.8189, 0.96], ["O", 0.9131, 0.4016, 0.724], ["O", 0.8481, 0.1715, 0.6136], ["Al", 0.9693, 0.1357, 0.6749], ["O", 0.0199, 0.5312, 0.9598], ["O", 0.1091, 0.1256, 0.6602], ["O", 0.6044, 0.0749, 0.7185], ["O", 0.0246, 0.8434, 0.7156], ["Al", 0.6519, 0.7541, 0.7546], ["Ca", 0.8005, 0.6493, 0.6947], ["O", 0.6815, 0.2228, 0.8532], ["O", 0.0564, 0.0505, 0.8665], ["O", 0.3633, 0.151, 0.8086], ["O", 0.1483, 0.322, 0.6154], ["Ca", 0.3179, 0.7221, 0.6593], ["O", 0.3318, 0.65, 0.9625], ["O", 0.5168, 0.6833, 0.6629], ["O", 0.9711, 0.168, 0.9153], ["O", 0.7049, 0.489, 0.734], ["Ca", 0.9004, 0.6376, 0.9283], ["O", 0.8402, 0.458, 0.9013], ["O", 0.3115, 0.02, 0.6993], ["O", 0.5339, 0.8218, 0.7562], ["O", 0.8726, 0.6485, 0.6122], ["O", 0.0183, 0.9907, 0.7589], ["Ca", 0.5514, 0.4312, 0.8997], ["Ca", 0.5798, 0.3106, 0.8236], ["Ca", 0.7829, 0.1888, 0.8128], ["Ca", 0.5624, 0.3909, 0.6509], ["O", 0.8687, 0.8005, 0.6562], ["O", 0.3587, 0.4141, 0.9148], ["Al", 0.9006, 0.4738, 0.7954], ["Ca", 0.3079, 0.667, 0.8836], ["Ca", 0.171, 0.2912, 0.8888], ["O", 0.3259, 0.9194, 0.8502], ["O", 0.0007, 0.4123, 0.8104], ["O", 0.1733, 0.331, 0.9624], ["O", 0.6618, 0.1295, 0.9183], ["Al", 0.8161, 0.9058, 0.6377], ["O", 0.2123, 0.8397, 0.8032], ["O", 0.4799, 0.5183, 0.9632], ["O", 0.801, 0.4975, 0.8202], ["O", 0.3224, 0.1935, 0.6179], ["O", 0.5387, 0.4668, 0.8444], ["O", 0.1479, 0.85, 0.6181], ["O", 0.5295, 0.1948, 0.6676], ["Al", 0.4205, 0.5248, 0.8372], ["O", 0.0171, 0.0256, 0.9603], ["O", 0.5437, 0.5007, 0.6972], ["Al", 0.9854, 0.8693, 0.8721], ["Ca", 0.0862, 0.8153, 0.7655], ["O", 0.9544, 0.9463, 0.6134], ["Al", 0.8269, 0.4526, 0.7469], ["Al", 0.4151, 0.5272, 0.6823], ["O", 0.3392, 0.3709, 0.6629], ["Al", 0.3065, 0.4812, 0.9422], ["O", 0.2874, 0.4504, 0.8101], ["Al", 0.5164, 0.6678, 0.6273], ["Al", 0.0164, 0.1794, 0.9501], ["O", 0.0095, 0.7612, 0.8488], ["Al", 0.6446, 0.6501, 0.9514], ["O", 0.9496, 0.5917, 0.7682], ["Al", 0.9806, 0.8108, 0.6291], ["O", 0.796, 0.6603, 0.9655], ["Ca", 0.2502, 0.2375, 0.7866], ["O", 0.1433, 0.7285, 0.6796], ["O", 0.8731, 0.1808, 0.9649], ["O", 0.7597, 0.8042, 0.7858], ["Al", 0.5303, 0.4514, 0.733], ["O", 0.5192, 0.5819, 0.7514], ["Ca", 0.8212, 0.1853, 0.7397], ["Ca", 0.903, 0.4777, 0.859], ["O", 0.2832, 0.4799, 0.8606], ["Ca", 0.7992, 0.1477, 0.8826], ["Ca", 0.6612, 0.1207, 0.6419], ["Ca", 0.231, 0.9614, 0.9286], ["Al", 0.183, 0.843, 0.707], ["Al", 0.9477, 0.9432, 0.7257], ["O", 0.5207, 0.0227, 0.8017], ["O", 0.0163, 0.8523, 0.907], ["Ca", 0.3321, 0.0188, 0.6426], ["Al", 0.5604, 0.1735, 0.9395], ["O", 0.1494, 0.6092, 0.8468], ["O", 0.9847, 0.2962, 0.6632], ["Al", 0.6733, 0.8449, 0.8613], ["O", 0.6668, 0.8254, 0.6158], ["Ca", 0.6226, 0.8821, 0.6956], ["Ca", 0.4645, 0.9832, 0.7555], ["Al", 0.9939, 0.3162, 0.6274], ["O", 0.8258, 0.5035, 0.6635], ["O", 0.6038, 0.8947, 0.8881], ["Al", 0.9776, 0.1013, 0.8418]]}, "definitions": "The barrier for holes is the channel's valence edge less the insulator's, and that for electrons is the insulator's conduction edge less the channel's. By our own rule, the glass's valence edge passes over one filled level for every 20 anions, which in oxides usually puts it 0.2 to 0.7 eV under the highest, and with nitrogen can put it further. Its conduction edge passes over up to as many empty levels that are spread over fewer than ten atoms.", "run_times": ["r²SCAN and HSE06 on the channel's crystal (4 atoms): 11 s on 16 vCPUs (Intel Xeon).", "melt, quench and vibrations of the glass with PET-MAD, 6 runs (117 atoms): 2,950 to 3,845 s each on 4 vCPUs (AMD EPYC).", "r²SCAN relaxation of the glass in the DFT code, 6 runs (117 atoms): 93 to 807 s each on 16 vCPUs (AMD EPYC, Intel Xeon).", "levels of the glass in the DFT code, once with HSE06 and twice with dielectric-dependent PBE0, 6 runs (117 atoms): 237 to 385 s each on 16 vCPUs (AMD EPYC, Intel Xeon).", "melt and quench of the insulator on the channel with PET-MAD, 10 runs (303 atoms): 1,383 to 2,163 s each on 16 vCPUs (AMD EPYC, Intel Xeon).", "r²SCAN relaxation of the stack in the DFT code, 10 runs (393 atoms): 383 to 1,047 s each on 16 vCPUs (AMD EPYC, Intel Xeon)."]}